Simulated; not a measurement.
{"material": "amorphous SiO₂/largely crystalline HfO₂ with an oxide layer of Bi, at 3.6×10¹⁴ cations/cm²", "family": "thinner and thicker dipole layers between amorphous silica and largely crystalline hafnia", "design": {"dopant": "Bi", "codopant": null, "share": 50, "cations": 4}, "added_cations_1e14_per_cm2": {"Bi": 3.63}, "method": "Learned potentials made this structure. NEP89 quenched the two films, and PET-MAD relaxed them, and then, with every mass set to 25 u, melted the middle of the stack at 5000 K, held it at 3200 K for 4.5 ps, cooled it to 1400 K in 9 ps and then to 100 K, and relaxed it. r²SCAN at 500 eV (PAW, Γ point, dipole correction) then relaxed it for up to 12 steps, towards 0.12 eV/Å. Atoms tagged 0 stayed where the potentials put them, and those tagged 2 moved as one body. The undoped stacks' and crystalline oxides' values were calculated beforehand in the DFT code, with the same PAW files. A threshold shift is the vacuum step of a blank, which is the same stack with a layer of HfO₂, less this stack's. The blank's layer has as many cations as this one. What HSE06 adds to the blank is taken from a blank with eight. No cell was tested for whether bonds still join the silica to the hafnia.", "check_against_measurements": "At this dose the method failed its check. With La, Al and Y, mean shifts from the blank were 0.165 V off, where predicting no shift gives 0.166, though the three came out in the measured order. From the stack with no layer, which wasn't the check's zero, they were 0.05 V off. The measured values were interpolated or scaled from other doses, and the other elements and quantities are unchecked at this one. No measured shift was compared for Bi.", "limits": "There is no silicon channel, gate metal or fixed charge, and the layer was put at the interface by hand. The potentials have no explicit long-range electrostatics. PET-MAD's energies favour large dipoles more than r²SCAN's do, so it probably exaggerates differences between layers. The slab's free faces can set its gap. The melt's height is fixed by an assumed volume for each oxide, which the added thickness mostly repeats.", "note": "This is one small glass. Its step scatters from glass to glass by 0.6 to 1.2 V, depending on the layer, so only the mean of many is a prediction. A state's shares are as the DFT code divides it among the atoms, and another division would give other shares.", "zero_of_the_shifts": "The blank only adds HfO₂ to HfO₂, which should shift nothing, yet its vacuum step lies 0.21 ± 0.05 V from that of the stack with no layer, for an unknown cause. So the zero of these shifts is unsure by about that much, and those from the blank were mostly more negative than the measured ones.", "threshold_shift_of_all_cells_V": {"mean": -0.483, "standard_error": 0.069, "cells": 128, "mean_from_the_stack_with_no_layer": -0.269}, "r2SCAN": {"vacuum_step_hafnia_less_silica_eV": -2.151, "slab_gap_eV": 3.704, "highest_filled_state_shares": {"Si": 0.04, "O": 0.84, "Hf": 0.0, "Bi": 0.11}, "lowest_empty_state_shares": {"Si": 0.0, "O": 0.39, "Hf": 0.6, "Bi": 0.01}, "threshold_shift_V": -0.256, "largest_force_left_eV_per_angstrom": 0.38, "dopants": {"Bi": {"effective_coordination_number": 3.01, "oxygen_bond_angstrom": 2.141, "share_of_its_oxygens_on_Si": 0.83, "share_of_its_oxygens_on_Hf": 0.25}}, "Si_O_Si_bridges": 41, "oxygens_on_one_Si": 14, "O_O_bonds": 0}, "structure_from_the_learned_potentials": {"cell_angstrom": [10.5, 10.5, 28.0], "elements": "Si O O O O O Si O O O O O Si Si O Si O O O Si O O O Si O Si Si Si O O Si Si O Si Si Si O O O Si Si O Si O O Si O O O O O Si O Si O O O O Si O Si O Si O O O O O O O O O O O O O O O Hf Hf O O O O O Hf Hf Hf Hf O O O O O O O Hf O Hf Hf O Hf O Hf Hf O O O O O Hf O O O O O O Hf O O O Hf O O Hf Hf O Hf O O Hf O Hf Hf O Hf O O O O O O Hf Hf O Bi O O Bi Bi O Bi O O", "tags": "1101111100111111100001001000011101100010000010000010101010100010111001111112221212212121112122112122222122211121121221121211111222122122111222111111111111", "positions_angstrom": [[9.378, 1.042, 11.6], [0.22, 0.364, 15.089], [5.498, 1.942, 7.71], [5.273, 7.492, 11.589], [7.871, 1.649, 11.736], [3.452, 7.971, 9.893], [2.488, 6.786, 9.319], [0.923, 6.819, 12.188], [8.62, 5.064, 6.611], [3.021, 6.167, 7.917], [10.121, 1.7, 12.907], [7.556, 4.088, 10.852], [4.882, 8.556, 10.466], [6.953, 2.957, 11.832], [3.592, 7.842, 13.602], [6.602, 4.923, 14.321], [8.153, 6.526, 11.726], [2.45, 4.68, 5.708], [6.457, 4.384, 7.94], [3.416, 8.642, 6.172], [3.221, 0.674, 7.35], [8.303, 5.875, 9.118], [1.993, 8.897, 6.968], [6.089, 3.212, 6.888], [3.917, 3.716, 17.188], [8.752, 9.887, 7.233], [2.376, 6.126, 6.402], [6.188, 8.374, 7.723], [5.011, 3.895, 5.885], [3.697, 1.557, 9.786], [1.046, 5.391, 11.443], [4.352, 1.169, 11.216], [9.232, 0.253, 5.933], [8.519, 5.404, 10.658], [10.363, 9.294, 15.364], [0.744, 7.982, 7.494], [3.233, 3.182, 7.703], [9.786, 8.64, 7.405], [1.067, 7.543, 9.029], [7.53, 5.58, 7.727], [8.826, 3.444, 6.512], [0.48, 1.343, 7.551], [0.002, 1.269, 5.991], [3.533, 9.895, 5.141], [2.235, 5.542, 10.334], [3.462, 3.5, 6.104], [7.404, 2.807, 6.041], [4.726, 8.61, 7.105], [8.807, 0.345, 8.552], [3.287, 2.171, 5.197], [5.435, 5.879, 13.678], [3.953, 1.818, 8.252], [9.337, 9.944, 11.723], [2.821, 0.724, 5.744], [1.438, 4.317, 12.647], [9.991, 2.781, 5.584], [5.492, 2.321, 11.439], [9.069, 2.975, 8.054], [5.131, 7.438, 13.23], [6.768, 6.92, 7.305], [9.789, 1.638, 8.611], [0.836, 6.633, 6.564], [9.971, 1.718, 14.531], [7.237, 9.408, 7.059], [4.724, 10.072, 11.08], [10.096, 1.68, 10.22], [2.888, 2.005, 15.227], [3.229, 7.18, 5.491], [1.272, 0.677, 5.23], [10.108, 4.967, 10.826], [6.768, 3.647, 13.301], [6.019, 8.574, 9.318], [0.881, 5.726, 18.275], [9.063, 5.502, 19.296], [6.257, 5.375, 18.536], [10.131, 5.439, 22.809], [2.074, 5.445, 22.849], [7.642, 3.697, 21.041], [2.764, 1.955, 17.187], [0.926, 0.19, 22.429], [9.324, 1.957, 19.075], [10.168, 3.689, 20.852], [2.075, 8.938, 22.849], [6.329, 7.341, 16.922], [4.876, 5.451, 22.79], [10.332, 0.018, 18.816], [3.506, 8.944, 21.314], [10.138, 3.866, 18.682], [2.578, 5.27, 17.344], [3.792, 8.974, 19.209], [4.877, 1.95, 22.792], [1.054, 8.793, 19.131], [10.168, 7.191, 20.853], [4.917, 7.196, 20.832], [8.481, 1.796, 15.186], [6.379, 2.153, 18.478], [8.759, 5.447, 21.337], [8.879, 7.093, 17.226], [8.759, 1.947, 21.336], [0.926, 7.192, 22.431], [7.644, 7.199, 21.041], [6.167, 0.199, 22.424], [4.876, 8.948, 22.788], [2.449, 9.106, 17.663], [0.928, 3.69, 22.431], [2.388, 0.191, 21.031], [4.916, 3.694, 20.836], [6.599, 0.16, 17.004], [7.947, 5.748, 14.769], [3.758, 5.428, 19.184], [6.169, 3.698, 22.424], [0.666, 8.693, 16.657], [6.26, 8.932, 18.852], [7.316, 5.449, 22.853], [3.833, 1.918, 19.122], [2.391, 3.694, 21.034], [10.131, 8.947, 22.808], [7.688, 8.9, 17.259], [6.189, 4.395, 15.807], [2.078, 1.94, 22.848], [9.081, 0.125, 17.31], [6.169, 7.198, 22.421], [3.386, 7.237, 17.32], [1.458, 0.543, 17.858], [5.072, 7.221, 18.6], [7.517, 5.578, 16.875], [1.389, 3.342, 17.818], [3.508, 1.943, 21.317], [7.319, 1.95, 22.859], [7.64, 0.2, 21.042], [5.129, 3.712, 18.775], [7.316, 8.95, 22.854], [3.507, 5.446, 21.316], [5.247, 0.219, 18.61], [2.388, 7.194, 21.029], [8.758, 8.949, 21.335], [8.925, 8.925, 19.145], [8.681, 3.817, 17.265], [0.46, 8.44, 14.113], [4.915, 0.197, 20.835], [10.136, 1.941, 22.805], [10.167, 0.187, 20.85], [10.178, 7.24, 18.743], [7.96, 1.752, 17.107], [3.29, 1.38, 12.414], [0.281, 5.023, 14.428], [3.839, 0.072, 17.167], [2.069, 5.204, 15.441], [3.336, 3.136, 13.619], [1.884, 8.632, 12.616], [6.306, 8.412, 13.75], [8.345, 8.254, 13.034], [8.759, 8.988, 15.378], [0.275, 3.039, 15.022]]}, "structure_after_r2SCAN": {"cell_angstrom": [10.5, 10.5, 28.0], "elements": "Si O O O O O Si O O O O O Si Si O Si O O O Si O O O Si O Si Si Si O O Si Si O Si Si Si O O O Si Si O Si O O Si O O O O O Si O Si O O O O Si O Si O Si O O O O O O O O O O O O O O O Hf Hf O O O O O Hf Hf Hf Hf O O O O O O O Hf O Hf Hf O Hf O Hf Hf O O O O O Hf O O O O O O Hf O O O Hf O O Hf Hf O Hf O O Hf O Hf Hf O Hf O O O O O O Hf Hf O Bi O O Bi Bi O Bi O O", "tags": "1101111100111111100001001000011101100010000010000010101010100010111001111112221212212121112122112122222122211121121221121211111222122122111222111111111111", "positions_angstrom": [[9.598, 1.041, 11.615], [0.936, 0.347, 14.875], [5.498, 1.942, 7.71], [5.342, 7.407, 11.558], [8.162, 1.73, 11.953], [3.516, 7.995, 9.89], [2.522, 6.839, 9.305], [0.929, 7.141, 12.034], [8.62, 5.064, 6.611], [3.021, 6.167, 7.917], [10.616, 1.651, 12.75], [7.644, 4.071, 10.875], [4.961, 8.52, 10.469], [7.136, 2.956, 11.93], [3.932, 7.925, 13.67], [6.99, 5.038, 14.354], [8.105, 6.586, 11.652], [2.45, 4.68, 5.708], [6.457, 4.384, 7.94], [3.416, 8.642, 6.172], [3.221, 0.674, 7.35], [8.316, 5.868, 9.103], [1.993, 8.897, 6.968], [6.089, 3.212, 6.888], [4.59, 4.088, 17.106], [8.752, 9.887, 7.233], [2.376, 6.126, 6.402], [6.188, 8.374, 7.723], [5.011, 3.895, 5.885], [3.865, 1.574, 9.815], [1.042, 5.641, 11.43], [4.496, 1.127, 11.247], [9.232, 0.253, 5.933], [8.538, 5.429, 10.641], [10.932, 9.367, 15.37], [0.744, 7.982, 7.494], [3.233, 3.182, 7.703], [9.786, 8.64, 7.405], [1.098, 7.587, 9.028], [7.53, 5.58, 7.727], [8.826, 3.444, 6.512], [0.48, 1.343, 7.551], [0.002, 1.269, 5.991], [3.533, 9.895, 5.141], [2.254, 5.632, 10.341], [3.462, 3.5, 6.104], [7.404, 2.807, 6.041], [4.726, 8.61, 7.105], [8.807, 0.345, 8.552], [3.287, 2.171, 5.197], [5.757, 5.974, 13.817], [3.953, 1.818, 8.252], [9.488, 9.95, 11.773], [2.821, 0.724, 5.744], [1.511, 4.672, 12.658], [9.991, 2.781, 5.584], [5.693, 2.211, 11.6], [9.069, 2.975, 8.054], [5.436, 7.478, 13.202], [6.768, 6.92, 7.305], [9.789, 1.638, 8.611], [0.836, 6.633, 6.564], [10.752, 1.741, 14.348], [7.237, 9.408, 7.059], [4.828, 10.024, 11.11], [10.17, 1.671, 10.19], [3.897, 2.156, 15.246], [3.229, 7.18, 5.491], [1.272, 0.677, 5.23], [10.136, 5.1, 10.844], [7.018, 3.727, 13.373], [6.078, 8.571, 9.315], [1.613, 6.068, 18.189], [9.807, 5.872, 19.187], [7.001, 5.742, 18.45], [10.896, 5.806, 22.692], [2.839, 5.812, 22.731], [8.407, 4.064, 20.923], [3.514, 2.278, 17.134], [1.691, 0.556, 22.312], [10.05, 2.318, 18.927], [10.933, 4.055, 20.735], [2.84, 9.305, 22.732], [7.004, 7.684, 16.823], [5.64, 5.818, 22.673], [11.057, 0.349, 18.679], [4.271, 9.31, 21.197], [10.877, 4.246, 18.574], [3.272, 5.623, 17.194], [4.515, 9.285, 19.107], [5.642, 2.317, 22.675], [1.818, 9.175, 19.112], [10.933, 7.558, 20.735], [5.682, 7.562, 20.715], [9.41, 2.171, 15.133], [7.13, 2.521, 18.406], [9.524, 5.813, 21.219], [9.551, 7.4, 17.136], [9.523, 2.313, 21.219], [1.691, 7.558, 22.314], [8.409, 7.565, 20.924], [6.932, 0.566, 22.307], [5.64, 9.315, 22.671], [3.164, 9.444, 17.614], [1.692, 4.057, 22.314], [3.153, 0.558, 20.914], [5.681, 4.061, 20.719], [7.335, 0.536, 16.92], [8.335, 5.98, 14.613], [4.497, 5.803, 19.061], [6.933, 4.064, 22.306], [1.162, 8.989, 16.805], [6.968, 9.285, 18.765], [8.081, 5.815, 22.736], [4.585, 2.281, 19.018], [3.155, 4.061, 20.917], [10.896, 9.314, 22.691], [8.378, 9.244, 17.203], [6.875, 4.534, 15.906], [2.842, 2.307, 22.731], [9.787, 0.476, 17.19], [6.933, 7.565, 22.304], [4.061, 7.587, 17.19], [2.159, 0.862, 17.679], [5.766, 7.566, 18.491], [8.189, 5.921, 16.761], [2.078, 3.673, 17.663], [4.272, 2.31, 21.2], [8.083, 2.317, 22.741], [8.405, 0.567, 20.925], [5.866, 4.087, 18.636], [8.08, 9.316, 22.737], [4.271, 5.812, 21.199], [6.007, 0.592, 18.52], [3.152, 7.56, 20.912], [9.523, 9.316, 21.218], [9.655, 9.275, 19.035], [9.471, 4.214, 17.108], [1.061, 8.282, 14.353], [5.68, 0.563, 20.718], [10.9, 2.307, 22.688], [10.931, 0.554, 20.732], [10.923, 7.615, 18.605], [8.708, 2.125, 17.024], [3.385, 1.301, 12.41], [0.735, 5.056, 14.568], [4.576, 0.382, 17.148], [2.594, 5.425, 15.354], [3.466, 3.114, 13.514], [2.22, 8.713, 12.691], [6.663, 8.49, 13.517], [8.714, 8.147, 13.0], [9.316, 9.264, 15.326], [1.348, 2.949, 14.626]]}, "run_times": ["melt and quench of 2 cells with the learned potential PET-MAD, 64 runs (154 atoms): 1,754 to 5,091 s each on 4 vCPUs (AMD EPYC, Intel Xeon).", "r²SCAN relaxation, 128 runs (154 atoms): 95 to 1,143 s each on 16 vCPUs (AMD EPYC, Intel Xeon).", "HSE06 single point, 4 runs (154 atoms): 344 to 1,081 s each on 16 vCPUs (AMD EPYC, Intel Xeon)."]}